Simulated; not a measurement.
{"step": "Ta(CH3O)2(NH3)* → Ta(CH3O)2* + NH3*", "face": "ε-TaN(10-11)", "about": "Part of a network of reactions for the thermal atomic layer deposition of TaN on itself. The slab was cut from the crystal at rev-vdW-DF2's lattice (a = 5.210, c = 2.913 Å), and is 9.2 Å thick, with its lowest 58% of atoms held and N outermost. In rev-vdW-DF2 it had the lowest surface energy of 12 endings with the film's own formula, of 4 low-index faces that aren't polar, each in its smallest cell. In rev-vdW-DF2's tests of this slab with Cl, CO and an adatom, a finer k-mesh than the energies' moved an energy of adsorption by up to 0.02 eV (0.7%), a wider cell (where the site was the same) by 0.006 eV (0.3%), and more held layers by 0.03 eV (1.1%), where the percentages are of those energies' mean size. Vibrations are taken on a rigid slab, so by the reduced mass the stretch of a bond to one of its N, other than H's, can be a quarter or more too low. The film is taken to be this form of the crystal, though it may grow in another, or be amorphous.", "method": "Plane-wave PAW DFT in our DFT code. rev-vdW-DF2 made the structures and vibrations, from starts that learned potentials proposed, and r²SCAN+rVV10, optB88-vdW and RPBE are single points on those structures. optB88-vdW is close kin to rev-vdW-DF2, so their agreement shows little, and RPBE has no dispersion, so it binds large fragments too weakly. A star marks what is adsorbed. Each fragment is alone in its cell on a clean face, where a film that grows is crowded and rough. Energies are electronic, with no zero-point energy unless they say so. The slab is Ta48N48, with its lowest 56 atoms held, in a cell of 1.12 nm² by 27.5 Å, with a dipole correction. Its k-mesh is 2×2 shifted for structures and 3×3 shifted for energies, which are extrapolated from a Gaussian smearing of 0.2 eV. Each energy had a search for lower electronic states. rev-vdW-DF2's also tested for a magnet, and the other methods have spin only where it found one. Wavenumbers are with the slab held still, so by the reduced mass the stretch of a bond to one of its atoms is too low, by up to about half where that atom is much the lighter. Reactants and products are each at their lowest found, and apart, from runs that aren't among those timed here. Atoms count as bonded within 1.22 times the sum of their covalent radii plus 0.1 Å, and hollows of different stacking aren't told apart.", "search": "The learned potential PET-MAD began 18 scans and 40 guesses with the bonds half made, and refined the lowest, which it also tried at 24 other places. Another learned potential climbed from 32 copies of the lowest tops. DFT tried 3 of the lowest paths, and a lower one may exist. Moves between sites and conformers are taken to be faster than the step. One calculator jumped between all these structures, which is the likely cause of any warning on its trajectory's energy.", "known_errors": ["Against 15 barriers of small molecules on Ru, Rh, Ir and NiAl, derived from measurements (three are those of functionals that match molecular beams, one of them RPBE), the mean absolute error was 0.41 eV (46% of the mean size) in rev-vdW-DF2, 0.50 (55%) in r²SCAN+rVV10, 0.35 (39%) in optB88-vdW and 0.16 (18%) in RPBE. On average rev-vdW-DF2 put the 7 from the gas 0.56 eV (77%) too low, the 5 splittings on the surface 0.29 eV (31%) too low and the 3 recombinations 0.28 eV (22%) too high. In rev-vdW-DF2, 29 differences between them of over 0.2 eV (0.87 on average) were 58% off, and 86% had the right sign. So rev-vdW-DF2 missed our pass mark (0.2 eV and 25%, with differences under 50% off and 85% right in sign). RPBE met it. Trends between faces are barely tested. No measured case had a halogen, a precursor or a large ligand, or was on Mo or a silicide.", "In all 26 whole reactions that were checked against tabulated enthalpies (of metal halides, carbonyls and RuO₄), all four methods put the way from the gaseous precursor to the film too far uphill, by a mean 1.6 to 1.9 eV a molecule (47% to 57% of the mean size). Their spread doesn't show this error, and how it's shared among the steps is unknown.", "A random 162 steps were searched again on PET-MAD alone, about three times as hard and from another seed. In rev-vdW-DF2 its top was over 0.1 eV lower (about 14% of a typical barrier) in 24, and that much higher in 11. Only 10 of the lower ones were converged saddles that lead to the products, and those were at most 0.5 eV lower.", "As a test of the program alone, VASP made r²SCAN+rVV10 single points on the same structures for 1099 steps of smaller fragments without spin. Its barriers differed from our DFT code's by a mean 0.004 eV (0.6% of their mean size), and by at most 0.03."], "outcome": "The top is a saddle that was converged on DFT's forces, with a negative curvature along its mode. DFT relaxations from its two sides gave the structures before and after it. Those could stop at 0.05 eV/Å, so either may be a shelf and no true minimum.", "top_above_the_reactants_eV": {"rev-vdW-DF2": 0.43, "r²SCAN+rVV10": 0.45, "optB88-vdW": 0.45, "RPBE": 0.44, "range": "0.02 eV, 5% of their mean size (0.02 eV without RPBE)"}, "reaction_energy_eV": {"rev-vdW-DF2": -0.63, "r²SCAN+rVV10": -0.64, "optB88-vdW": -0.61, "RPBE": -0.72, "range": "0.11 eV, 17% of their mean size (0.03 eV without RPBE)", "signs": "agree"}, "rates": {"about": "By transition-state theory, at kT/h over the highest in free energy of the top and the two sides, with no tunnelling, diffusion or count of equivalent paths. Where two fragments meet, a constant is per site, and is to be multiplied by both coverages. The adsorbate's atoms vibrate harmonically on a rigid slab, with imaginary modes and those under 50 cm⁻¹ raised to that, which understates the entropy of what is loosely bound.", "°C": [200, 300, 400], "forward": {"rev-vdW-DF2_zero_point_change_to_the_top_eV": -0.03, "rev-vdW-DF2_prefactor_over_the_top_at_300_°C_per_s": "1.7e+13", "log10_rate_constant_per_s": {"rev-vdW-DF2": [8.9, 9.7, 10.2], "r²SCAN+rVV10": [8.7, 9.5, 10.1], "optB88-vdW": [8.7, 9.5, 10.1], "RPBE": [8.8, 9.6, 10.2], "range": [0.2, 0.2, 0.1], "range_without_RPBE": [0.2, 0.2, 0.1]}}, "backward": {"rev-vdW-DF2_zero_point_change_to_the_top_eV": -0.03, "rev-vdW-DF2_prefactor_over_the_top_at_300_°C_per_s": "2.2e+12", "log10_rate_constant_per_s": {"rev-vdW-DF2": [1.4, 3.3, 4.7], "r²SCAN+rVV10": [1.1, 3.1, 4.5], "optB88-vdW": [1.4, 3.3, 4.7], "RPBE": [0.3, 2.4, 3.9], "range": [1.1, 0.9, 0.8], "range_without_RPBE": [0.3, 0.2, 0.2]}}}, "in_rev-vdW-DF2": {"apart": {"Ta(CH3O)2(NH3)*": "Ta to 2 N and 4 Ta; O to 1 Ta", "Ta(CH3O)2*": "Ta to 2 N and 4 Ta; O to 1 Ta", "NH3*": "N to 1 Ta"}, "along_the_path": {"before": {"eV_against_the_top_on_the_structures_mesh": -0.43, "parting_Ta1–N12_Å": 2.34, "bonded": "Ta to 2 N and 4 Ta; O to 1 Ta"}, "top": {"eV_against_the_top_on_the_structures_mesh": 0.0, "parting_Ta1–N12_Å": 2.86, "bonded": "Ta to 2 N and 4 Ta; O to 1 Ta; N to 1 Ta"}, "after": {"eV_against_the_top_on_the_structures_mesh": -0.06, "parting_Ta1–N12_Å": 3.25, "bonded": "Ta to 2 N and 4 Ta; O to 1 Ta; N to 1 Ta"}}, "at_the_top": {"bonds_to_the_slab_Å": {"Ta1–N(s)": [1.96, 2.1], "Ta1–Ta(s)": [2.82, 3.06, 3.06, 3.48], "O11–Ta(s)": [2.11], "N12–Ta(s)": [2.55]}, "own_bonds_Å": {"Ta1–O6": 1.92, "C2–O6": 1.41, "Ta1–O11": 2.12, "C7–O11": 1.44}, "bader_charge_e": 0.59, "bader_charges_e": {"Ta1": 1.82, "C2": 0.55, "O6": -1.17, "C7": 0.46, "O11": -1.19, "N12": -1.12}, "work_function_eV": {"clean": 4.28, "with_it": 3.14}, "d_band_centre_of_the_bonded_atoms_when_clean_eV": 0.95, "largest_move_of_a_slab_atom_Å": 0.15, "wavenumbers_cm-1": "133i 29i 28 48 77 87 125 141 147 165 168 175 188 189 229 264 380 431 472 536 589 999 1120 1134 1136 1138 1144 1146 1409 1429 1430 1438 1440 1443 1530 1590 2906 2909 2967 2976 2979 3001 3263 3365 3429", "structure_Å": "Ta1 0.00 0.00 1.05; C2 -1.46 -0.21 3.94; H3 -0.94 -0.34 4.90; H4 -2.14 -1.06 3.79; H5 -2.06 0.71 3.99; O6 -0.53 -0.14 2.89; C7 2.75 -0.30 2.57; H8 2.68 -1.39 2.43; H9 3.80 0.01 2.53; H10 2.30 -0.03 3.54; O11 2.03 0.38 1.53; N12 0.63 2.70 1.74; H13 0.31 3.68 1.78; H14 1.63 2.64 1.97; H15 0.10 2.21 2.48; Ta(s) -1.58 0.32 -1.26; Ta(s) 0.42 -2.35 -0.86; Ta(s) 0.41 2.92 -0.79; N(s) 0.53 0.84 -0.80; Ta(s) 2.64 0.22 -0.49; N(s) -1.14 -1.30 0.13"}}, "run_times": ["a search for a fragment's poses with the learned potential PET-MAD (111 atoms): 755 s on 16 vCPUs (Intel Xeon).", "a search for a step's saddles with the learned potential PET-MAD (111 atoms): 2,141 s on 16 vCPUs (Intel Xeon).", "rev-vdW-DF2 search for a saddle and its ends in our DFT code, with the learned potential PET-MAD choosing the steps, 2 runs (111 atoms): 1,327 to 1,532 s each on 16 vCPUs (AMD EPYC, Intel Xeon).", "rev-vdW-DF2 relaxation of a slab in our DFT code (96 atoms): 72 s on 16 vCPUs (AMD EPYC).", "rev-vdW-DF2 single point on a slab in our DFT code, with a search for lower electronic states, 3 runs (96 to 111 atoms): 88 to 945 s each on 16 vCPUs (AMD EPYC, Intel Xeon).", "r²SCAN+rVV10 single point on a slab in our DFT code, with a search for lower electronic states, 2 runs (96 to 111 atoms): 280 to 476 s each on 16 vCPUs (AMD EPYC).", "optB88-vdW single point on a slab in our DFT code, with a search for lower electronic states, 2 runs (96 to 111 atoms): 127 to 300 s each on 16 vCPUs (Intel Xeon).", "RPBE single point on a slab in our DFT code, with a search for lower electronic states, 2 runs (96 to 111 atoms): 103 to 298 s each on 16 vCPUs (Intel Xeon).", "searches for saddles and their ends with a learned potential, and not DFT (111 atoms): 66 s on one shared H100.", "rev-vdW-DF2 force constants of an adsorbate by finite differences in our DFT code, 3 runs (111 atoms): 1,091 to 2,360 s each on 16 vCPUs (AMD EPYC, Intel Xeon)."]}